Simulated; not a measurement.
{"formula": "YAuGeTe3", "space_group": "Cmcm", "property": "Mössbauer parameters", "of": {"nucleus": "197Au"}, "method": {"name": "r²SCAN+rVV10", "program": "dft", "known_error": "Those of linear gold(I) were 11 to 38% too small, and those of square-planar gold(III) up to 1.9 mm/s off, most of all where the measured one is near zero."}, "notes": ["Spin–orbit coupling is left out, which can move the gradients at and beside Au and Te. In our tests it moved some heavy elements' by next to nothing, and Bi's in Bi₂Se₃ by over half."], "structure": {"cell": {"a": 4.121, "b": 14.761, "c": 11.288}, "sites": [["Y", "4a", 0, 0, 0], ["Au", "4c", 0, 0.4636, 0.25], ["Ge", "4c", 0, 0.8247, 0.25], ["Te", "4c", 0, 0.0899, 0.25], ["Te", "8f", 0, 0.3503, 0.0538]], "relaxed_in": "r²SCAN+rVV10", "starting_structure": "a calculated one from the Open Quantum Materials Database"}, "values": {"sites": {"Au": {"isomer_shift_mm_per_s": null, "quadrupole_splitting_mm_per_s": -0.32, "Vzz_1e21_V_per_m2": -2.87, "asymmetry": 0.63, "Vzz_axis": "along b"}}}, "ground_state": {"method": "r²SCAN+rVV10", "program": "dft", "energy_above_hull_meV_per_atom": 124, "magnetic_order": "none"}, "notes_on_the_results": {"notes": ["The parameters are for atoms at rest. Velocities are for the γ ray of 77.3 keV. The splitting has the sign of eQVzz, for the ground level's tabulated quadrupole moment Q of +547 mb (Stone, IAEA, INDC(NDS)-0833, 2021).", "At Au the isomer shift comes out as +0.78 mm/s.", "By Löwdin's projections in the DFT code, Au's d orbitals hold 9.62 electrons, and dxy + dx²−y² − (dxz + dyz)/2 − dz² is +0.01, with z along the axis of Vzz. These counts move charge from anions to cations, so they compare only between sites with like neighbours, and to about 0.03 electron. A positive imbalance makes Vzz more positive, but uneven p orbitals, which aren't counted, often outweigh it.", "The isomer shift is against a source in Pt, from the density at the nucleus by a straight line that is fitted to the measured shifts of 12 sites. It misses those by nearly a fifth of their range, so the shift isn't given as a value."]}, "run_times": {"this_property": ["r²SCAN+rVV10 single point with electric field gradients (12 atoms, 648 k-points): 63 s on 4 vCPUs (Intel Xeon).", "r²SCAN+rVV10 single point with electric field gradients on a coarser k-mesh as a check (12 atoms, 288 k-points): 4.5 min on 4 vCPUs (Intel Xeon).", "r²SCAN+rVV10 single point (12 atoms, 288 k-points): 23 s on 16 vCPUs (AMD EPYC).", "Together these used 29 vCPU-minutes."]}}